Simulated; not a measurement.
{"step": "cyclo[CH2CH2CH2CH2CH2CH]* → cyclo[CH2CH2CH2CH2CHCH]* + H*", "face": "Ni(111)", "about": "Part of a network of reactions for the thermal atomic layer deposition of Ni on itself. The slab was cut from the crystal at rev-vdW-DF2's lattice (a = 3.497 Å), and is 6.1 Å thick, with its lowest 50% of atoms held. It's a magnet in rev-vdW-DF2, with up to 0.7 μB on an atom, and the learned potentials that proposed its structures take no spin. In rev-vdW-DF2's tests of this slab with Cl, CO and an adatom, a finer k-mesh than the energies' moved an energy of adsorption by up to 0.01 eV (0.8%), a wider cell (where the site was the same) by 0.007 eV (0.4%), and more held layers by 0.01 eV (0.6%), where the percentages are of those energies' mean size. r²SCAN+rVV10 makes the clean slab a stronger magnet than rev-vdW-DF2 does (0.81 μB an atom against 0.65), and can stand apart on it: counted from CH₄ and H₂, it puts a C atom 0.48 eV higher, against at most 0.13 on the pure metals without spin.", "method": "Plane-wave PAW DFT in our DFT code. rev-vdW-DF2 made the structures and vibrations, from starts that learned potentials proposed, and r²SCAN+rVV10, optB88-vdW and RPBE are single points on those structures. optB88-vdW is close kin to rev-vdW-DF2, so their agreement shows little, and RPBE has no dispersion, so it binds large fragments too weakly. A star marks what is adsorbed. Each fragment is alone in its cell on a clean face, where a film that grows is crowded and rough. Energies are electronic, with no zero-point energy unless they say so. The slab is Ni64, with its lowest 32 atoms held, in a cell of 0.85 nm² by 25 Å, with a dipole correction. Its k-mesh is 2×2 shifted for structures and 3×3 shifted for energies, which are extrapolated from a Gaussian smearing of 0.2 eV. Each energy had a search for lower electronic states. rev-vdW-DF2's also tested for a magnet, and the other methods have spin only where it found one. Wavenumbers are with the slab held still, so by the reduced mass the stretch of a bond to one of its atoms is too low, by up to about half where that atom is much the lighter. Reactants and products are each at their lowest found, and apart, from runs that aren't among those timed here. Atoms count as bonded within 1.22 times the sum of their covalent radii plus 0.1 Å, and hollows of different stacking aren't told apart.", "search": "The learned potential PET-MAD began 18 scans and 40 guesses with the bonds half made, and refined the lowest, which it also tried at 24 other places. Another learned potential climbed from 32 copies of the lowest tops. DFT tried 4 of the lowest paths, and a lower one may exist. Moves between sites and conformers are taken to be faster than the step. One calculator jumped between all these structures, which is the likely cause of any warning on its trajectory's energy.", "known_errors": ["Against 15 barriers of small molecules on Ru, Rh, Ir and NiAl, derived from measurements (three are those of functionals that match molecular beams, one of them RPBE), the mean absolute error was 0.41 eV (46% of the mean size) in rev-vdW-DF2, 0.50 (55%) in r²SCAN+rVV10, 0.35 (39%) in optB88-vdW and 0.16 (18%) in RPBE. On average rev-vdW-DF2 put the 7 from the gas 0.56 eV (77%) too low, the 5 splittings on the surface 0.29 eV (31%) too low and the 3 recombinations 0.28 eV (22%) too high. In rev-vdW-DF2, 29 differences between them of over 0.2 eV (0.87 on average) were 58% off, and 86% had the right sign. So rev-vdW-DF2 missed our pass mark (0.2 eV and 25%, with differences under 50% off and 85% right in sign). RPBE met it. Trends between faces are barely tested. No measured case had a halogen, a precursor or a large ligand, or was on Mo or a silicide.", "A random 162 steps were searched again on PET-MAD alone, about three times as hard and from another seed. In rev-vdW-DF2 its top was over 0.1 eV lower (about 14% of a typical barrier) in 24, and that much higher in 11. Only 10 of the lower ones were converged saddles that lead to the products, and those were at most 0.5 eV lower.", "As a test of the program alone, VASP made r²SCAN+rVV10 single points on the same structures for 1099 steps of smaller fragments without spin. Its barriers differed from our DFT code's by a mean 0.004 eV (0.6% of their mean size), and by at most 0.03."], "outcome": "The top is a saddle that was converged on DFT's forces, with a negative curvature along its mode. DFT relaxations from its two sides gave the structures before and after it. Those could stop at 0.05 eV/Å, so either may be a shelf and no true minimum.", "top_above_the_reactants_eV": {"rev-vdW-DF2": 0.37, "r²SCAN+rVV10": 0.32, "optB88-vdW": 0.54, "RPBE": 0.57, "range": "0.25 eV, 56% of their mean size (0.22 eV without RPBE)"}, "reaction_energy_eV": {"rev-vdW-DF2": -0.35, "r²SCAN+rVV10": -0.44, "optB88-vdW": -0.22, "RPBE": -0.11, "range": "0.33 eV, 118% of their mean size (0.22 eV without RPBE)", "signs": "agree"}, "rates": {"about": "By transition-state theory, at kT/h over the highest in free energy of the top and the two sides, with no tunnelling, diffusion or count of equivalent paths. Where two fragments meet, a constant is per site, and is to be multiplied by both coverages. The adsorbate's atoms vibrate harmonically on a rigid slab, with imaginary modes and those under 50 cm⁻¹ raised to that, which understates the entropy of what is loosely bound.", "°C": [200, 300, 400], "forward": {"rev-vdW-DF2_zero_point_change_to_the_top_eV": -0.14, "rev-vdW-DF2_prefactor_over_the_top_at_300_°C_per_s": "4.9e+12", "log10_rate_constant_per_s": {"rev-vdW-DF2": [10.2, 10.7, 11.0], "r²SCAN+rVV10": [10.7, 11.1, 11.4], "optB88-vdW": [8.3, 9.1, 9.7], "RPBE": [8.0, 8.9, 9.5], "range": [2.7, 2.2, 1.9], "range_without_RPBE": [2.4, 2.0, 1.7]}}, "backward": {"rev-vdW-DF2_zero_point_change_to_the_top_eV": -0.01, "rev-vdW-DF2_prefactor_over_the_top_at_300_°C_per_s": "7.2e+12", "log10_rate_constant_per_s": {"rev-vdW-DF2": [5.2, 6.6, 7.6], "r²SCAN+rVV10": [4.8, 6.3, 7.3], "optB88-vdW": [4.8, 6.2, 7.2], "RPBE": [5.7, 7.0, 7.9], "range": [0.9, 0.8, 0.7], "range_without_RPBE": [0.4, 0.4, 0.4]}}}, "in_rev-vdW-DF2": {"apart": {"cyclo[CH2CH2CH2CH2CH2CH]*": "C to 1 Ni", "cyclo[CH2CH2CH2CH2CHCH]*": "C to 2 Ni; C to 1 Ni", "H*": "H to 3 Ni"}, "along_the_path": {"before": {"eV_against_the_top_on_the_structures_mesh": -0.28, "parting_C3–H4_Å": 1.11, "bonded": "C to 1 Ni"}, "top": {"eV_against_the_top_on_the_structures_mesh": 0.0, "parting_C3–H4_Å": 1.36, "bonded": "C to 2 Ni; C to 1 Ni; H to 1 Ni (×2)"}, "after": {"eV_against_the_top_on_the_structures_mesh": -0.49, "parting_C3–H4_Å": 2.31, "bonded": "C to 2 Ni; C to 1 Ni; H to 3 Ni; H to 1 Ni"}}, "at_the_top": {"bonds_to_the_slab_Å": {"C1–Ni(s)": [2.11, 2.23], "C3–Ni(s)": [2.12], "H4–Ni(s)": [1.59], "H17–Ni(s)": [1.74]}, "own_bonds_Å": {"C1–C3": 1.49, "C3–H4": 1.36, "C3–C6": 1.53, "C6–C9": 1.52, "C9–C12": 1.52, "C1–C15": 1.52, "C12–C15": 1.54, "C15–H17": 1.16}, "bader_charge_e": -0.16, "bader_charges_e": {"C1": -0.21, "C3": -0.09, "C6": 0.05, "C9": 0.04, "C12": 0.05, "C15": -0.0}, "work_function_eV": {"clean": 5.33, "with_it": 3.96}, "d_band_centre_of_the_bonded_atoms_when_clean_eV": -1.46, "moment_of_the_cell_μB": {"clean": 41.45, "with_it": 40.54}, "largest_move_of_a_slab_atom_Å": 0.19, "wavenumbers_cm-1": "482i 61 68 90 132 176 203 305 326 424 449 455 606 679 759 784 856 863 876 948 1003 1015 1046 1069 1106 1124 1146 1179 1234 1243 1255 1280 1297 1315 1327 1340 1417 1425 1439 1495 1644 2252 2668 2813 2910 2915 2961 2969 2970 2970 2974", "structure_Å": "C1 0.00 0.00 1.86; H2 0.96 0.58 1.97; C3 -1.16 0.83 2.27; H4 -2.10 1.13 1.32; H5 -0.87 1.88 2.46; C6 -2.13 0.30 3.34; H7 -3.14 0.72 3.17; H8 -1.78 0.69 4.31; C9 -2.16 -1.22 3.40; H10 -2.57 -1.63 2.45; H11 -2.84 -1.55 4.20; C12 -0.75 -1.74 3.62; H13 -0.75 -2.83 3.77; H14 -0.33 -1.29 4.53; C15 0.16 -1.40 2.43; H16 1.22 -1.58 2.68; H17 -0.08 -2.27 1.70; Ni(s) 1.26 0.44 0.07; Ni(s) -1.21 0.43 0.19; Ni(s) 0.02 -1.74 0.05"}}, "run_times": ["a search for a fragment's poses with the learned potential PET-MAD (81 atoms): 560 s on 16 vCPUs (AMD EPYC).", "a search for a step's saddles with the learned potential PET-MAD (81 atoms): 1,627 s on 16 vCPUs (Intel Xeon).", "rev-vdW-DF2 search for a saddle and its ends in our DFT code, with the learned potential PET-MAD choosing the steps, 2 runs (81 atoms): 2,591 to 3,459 s each on 16 vCPUs (Intel Xeon).", "rev-vdW-DF2 relaxation of a slab in our DFT code (64 atoms): 78 s on 16 vCPUs (AMD EPYC).", "rev-vdW-DF2 single point on a slab in our DFT code, with a search for lower electronic states, 3 runs (64 to 81 atoms): 123 to 237 s each on 16 vCPUs (AMD EPYC, Intel Xeon).", "r²SCAN+rVV10 single point on a slab in our DFT code, with a search for lower electronic states, 2 runs (64 to 81 atoms): 859 to 1,372 s each on 16 vCPUs (AMD EPYC, Intel Xeon).", "optB88-vdW single point on a slab in our DFT code, with a search for lower electronic states, 2 runs (64 to 81 atoms): 463 to 584 s each on 16 vCPUs (Intel Xeon).", "RPBE single point on a slab in our DFT code, with a search for lower electronic states, 2 runs (64 to 81 atoms): 157 to 187 s each on 16 vCPUs (AMD EPYC, Intel Xeon).", "searches for saddles and their ends with a learned potential, and not DFT (81 atoms): 24 s on one shared H100.", "rev-vdW-DF2 force constants of an adsorbate by finite differences in our DFT code, 3 runs (81 atoms): 703 to 1,393 s each on 16 vCPUs (AMD EPYC, Intel Xeon)."]}